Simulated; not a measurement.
{"formula": "La2Pd4AuSb3", "space_group": "P-4m2", "property": "relaxed structure and formation energy", "method": {"name": "r²SCAN", "program": "dft", "known_error": "On compounds other than oxides and halides in our tests, it missed measured formation enthalpies by 0.06 eV per atom and volumes by 1.6% on average. Its competing phases and elements may have used any of our builds. Put on one zero, their energies agreed within 0.13 meV per atom in nine of ten, but about one magnetic run in fifty ended in another state."}, "notes": ["A learned potential took the relaxation's first steps, and DFT finished it. No distortion of lower symmetry was looked for, except any that an order of spins or orbitals brings, so the crystal may be unstable against one.", "The values with spin–orbit coupling rest on a further run, with no atom moved. All the others leave it out.", "The hull is built from a list of measured and predicted phases of these elements, in the same method. Most of those were relaxed by a learned potential and then loosely by DFT, which in a few left the potential's cell as it was.", "In our tests the cohesive energies of 22 transition metals missed by 0.4 eV per atom on average, and a compound carries its elements' errors in proportion.", "The states at the Fermi level are averaged over about 0.1 eV.", "A label such as Pd1 counts that element's sites, in the structure's order.", "Our list of phases has no other structure of this formula, so none was compared."], "values": {"formation_energy_eV_per_atom": -0.914, "energy_above_hull_meV_per_atom": 9, "cohesive_energy_eV_per_atom": 4.45, "band_gap_eV": 0.0, "states_at_fermi_level_per_eV_per_atom": 0.36, "unenhanced_sommerfeld_coefficient_mJ_per_K2_per_mol_of_atoms": 0.84, "density_g_per_cm3": 9.4, "volume_Å3_per_atom": 22.35, "magnetic_order": "none", "formation_energy_with_spin_orbit_eV_per_atom": -0.91, "band_gap_with_spin_orbit_eV": 0.0, "states_at_fermi_level_with_spin_orbit_per_eV_per_atom": 0.36, "dimensions_of_bonding": 3, "is_polar": false, "nearest_neighbours_Å": {"Pd–Sb": 2.57, "Pd–Au": 2.66, "La–Sb": 3.47}, "neighbours": {"La": "6 Sb (4 at 3.47 and 2 at 3.53 Å), 8 Pd (4 at 3.49 and 4 at 3.51 Å) and 2 Au at 3.53 Å [1 more Sb at 4.01 Å]", "Pd1 and Pd2": "4 Sb at 2.68 Å, 4 Pd at 3.24 Å and 4 La at 3.49 Å", "Pd3": "3 Sb (1 at 2.57 and 2 at 2.66 Å), 2 Au at 2.66 Å and 4 La at 3.51 Å", "Au": "4 Pd at 2.66 Å, 4 Sb at 3.24 Å and 4 La at 3.53 Å [distorted cuboctahedron]", "Sb1": "4 Pd at 2.66 Å, 4 Au at 3.24 Å and 4 La at 3.53 Å [distorted cuboctahedron]", "Sb2": "5 Pd (1 at 2.57 and 4 at 2.68 Å) and 4 La at 3.47 Å [1 more La at 4.01 Å]"}, "lowest_mixture_of_other_formulas": [{"formula": "La3Pd6Sb5", "space_group": "Pmmn", "share_of_atoms": 0.597, "formation_energy_eV_per_atom": -0.994, "structure_is_by_analogy": true}, {"formula": "LaPd3Sb2", "space_group": "C2/m", "share_of_atoms": 0.261, "formation_energy_eV_per_atom": -0.881, "structure_is_from": "Alexandria"}, {"formula": "La14Au51", "space_group": "P-6", "share_of_atoms": 0.101, "formation_energy_eV_per_atom": -0.712, "structure_is_from": "the Materials Project"}, {"formula": "LaPd2Au3", "space_group": "Imm2", "share_of_atoms": 0.042, "formation_energy_eV_per_atom": -0.694, "structure_is_by_analogy": true}], "energy_above_that_mixture_meV_per_atom": 9}, "structure": {"cell": {"a": 4.589, "c": 10.614}, "sites": [["La", "2g", 0, 0.5, 0.2473], ["Pd", "1a", 0, 0, 0], ["Pd", "1b", 0.5, 0.5, 0], ["Pd", "2g", 0, 0.5, 0.6277], ["Au", "1c", 0.5, 0.5, 0.5], ["Sb", "1d", 0, 0, 0.5], ["Sb", "2g", 0, 0.5, 0.8695]], "relaxed_in": "r²SCAN", "before_relaxation": {"source": "a calculated one from the Alexandria database", "space_group": "P-4m2", "cell": {"a": 4.603, "c": 10.701}, "sites": [["La", "2g", 0, 0.5, 0.2479], ["Pd", "1a", 0, 0, 0], ["Pd", "1b", 0.5, 0.5, 0], ["Pd", "2g", 0, 0.5, 0.6297], ["Au", "1c", 0.5, 0.5, 0.5], ["Sb", "1d", 0, 0, 0.5], ["Sb", "2g", 0, 0.5, 0.8697]]}}, "notes_on_the_results": {"notes": ["The formation energy is relative to double hcp La, fcc Pd (ferromagnetic in r²SCAN, unlike the real metal; the moments lower that metal by about 10 meV per Pd atom), fcc Au and rhombohedral Sb.", "No lower state came from starting with parallel or opposed spins."]}, "run_times": {"relaxation_and_ground_state": ["The learned potential PET-MAD, first guess at the structure, which DFT may not use (10 atoms): 9 s on 4 vCPUs (Intel Xeon).", "r²SCAN single point, 11 runs: from 15 s (10 atoms, 144 k-points, light settings) to 60 s (20 atoms, 72 k-points, spin-polarised, light settings) on 4 vCPUs (AMD EPYC), summing to 5.3 min.", "r²SCAN single point (20 atoms, 72 k-points, spin-polarised, light settings): 30 s on 16 vCPUs (AMD EPYC).", "r²SCAN relaxation (10 atoms, 192 k-points, 6 steps): 16 s on 16 vCPUs (AMD EPYC).", "r²SCAN single point with band energies (10 atoms, 196 k-points, bands at 121 k-points): 17 s on 16 vCPUs (AMD EPYC).", "r²SCAN single point with density of states (10 atoms, 147 k-points, 1,176-point k-mesh for the density of states): 12 s on 16 vCPUs (AMD EPYC).", "r²SCAN+SOC single point with density of states (10 atoms, 147 k-points, 1,176-point k-mesh for the density of states): 49 s on 16 vCPUs (AMD EPYC).", "Together these used 55 vCPU-minutes."]}}